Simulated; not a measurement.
{"formula": "AuAsS4", "space_group": "P-1", "property": "spin–orbit splittings at the band edges", "method": {"name": "r²SCAN with spin–orbit coupling", "program": "dft", "known_error": "In our tests on 11 semiconductors with no atom heavier than tellurium, r²SCAN's split-off energies were typically 5% under the measured ones (in Carrier and Wei, arXiv:cond-mat/0403409), while its gaps are usually too narrow, and its spin splittings have had only one test against measurement (Sakano et al., arXiv:1205.3005)."}, "notes": ["The bands, and so the gap, were made self-consistent with spin–orbit coupling, with no atom moved.", "The crystal has an inversion, which with time reversal keeps every level twofold, so no band's spins are split.", "Coordinates of k are in the reciprocal axes of the conventional cell.", "The remaining notes are on the crystal's structure and ground state.", "The gap in r²SCAN+rVV10 is typically 20 to 30% too narrow, by our tests."], "caution": "The crystal's structure or ground state is in some doubt; see the notes after the results.", "values": {"r²SCAN_gap_without_the_coupling_eV": 1.22, "r²SCAN_gap_with_the_coupling_eV": 1.24, "valence_top_at": "zone-boundary point k = (0.5, 0, −0.5)", "conduction_bottom_at": "zone-boundary point k = (0.5, 0.5, 0)", "valence_spin_splitting_meV": 0, "valence_spin_splitting_coefficient_α_eV_Å": 0, "conduction_spin_splitting_meV": 0, "conduction_spin_splitting_coefficient_α_eV_Å": 0}, "structure": {"cell": {"a": 5.784, "b": 7.129, "c": 7.986, "alpha": 77.35, "beta": 90.83, "gamma": 80.56}, "sites": [["Au", "1a", 0, 0, 0], ["Au", "1h", 0.5, 0.5, 0.5], ["As", "2i", 0.2186, 0.7371, 0.7477], ["S", "2i", 0.1064, 0.2509, 0.1194], ["S", "2i", 0.1883, 0.7654, 0.4708], ["S", "2i", 0.3332, 0.9794, 0.833], ["S", "2i", 0.4632, 0.4594, 0.7987]], "relaxed_in": "r²SCAN+rVV10", "starting_structure": "a calculated one from the Alexandria database"}, "ground_state": {"method": "r²SCAN+rVV10", "program": "dft", "energy_above_hull_meV_per_atom": 110, "magnetic_order": "none"}, "notes_on_the_results": {"notes": ["Without the coupling, neither edge is a threefold level that lies clear of the other bands, so no split-off energy is given.", "The remaining notes are on the crystal's structure and ground state.", "The crystal's relaxation moved far from the starting structure."]}, "run_times": {"this_property": ["r²SCAN single point (12 atoms, 36 k-points): 11 s on 4 vCPUs (AMD EPYC).", "r²SCAN single point (12 atoms, 140 k-points): 13 s on 16 vCPUs (AMD EPYC).", "r²SCAN single point with band energies, 3 runs (12 atoms, 36 k-points): from 8 s (bands at 59 k-points) to 9 s (bands at 118 k-points) on 16 vCPUs (AMD EPYC), summing to 25 s.", "r²SCAN+SOC single point with band energies (12 atoms, 36 k-points, with a search for the band edges over many further k-points): 14 s on 16 vCPUs (AMD EPYC).", "Together these used 15 vCPU-minutes."]}}